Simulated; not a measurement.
{"formula": "C6H12Li2O12S2", "space_group": "P-1", "property": "Seebeck coefficient against doping and temperature", "of": {"carriers": "holes"}, "method": {"name": "Boltzmann equation at a constant relaxation time, on r²SCAN's bands with spin–orbit coupling and without rVV10", "program": "The DFT code and BoltzTraP2 26.3.1", "known_error": "In our only tests with gaps over 1 eV in r²SCAN, on three oxides and TiCoSb, whose gaps reach 2.2 eV, it fell short of all 14 measured coefficients, typically by a third."}, "notes": ["BoltzTraP2 interpolated the bands from 62 k-points that symmetry leaves distinct, and misses further points near the edges by about 1 meV.", "Each mass is that of one parabolic band with as many holes and the same conductivity or Seebeck coefficient.", "While one sign of carrier conducts, the coefficient depends on how the relaxation time changes with energy, and not on its length. The second set of values has scattering in proportion to the density of states, which in doped crystals missed measurements by more, nearly always falling short, and sometimes had the wrong sign.", "The highest power factor is sought among the dopings of 10¹⁷ to 10²¹ per cm³ that give the coefficient the carriers' own sign, and leave the Fermi level within 0.5 eV of the gap.", "Doping only moves the Fermi level in the static crystal's bands, which is crude at 10²¹ per cm³. Phonon drag and polarons are left out, and whether the crystal can be so doped or so heated isn't calculated.", "The remaining notes are on the crystal's structure and ground state.", "The gap in r²SCAN+rVV10 is typically 20 to 30% too narrow, by our tests."], "caution": "Some of these results are doubtful; see the notes after them.", "values": {"net_doping_per_cm3": [1e+18, 1e+19, 1e+20, 1e+21], "seebeck_coefficient_microvolt_per_K": {"300 K": [752, 554, 354, 146], "600 K": [758, 560, 360, 150], "900 K": [759, 561, 361, 150]}, "seebeck_coefficient_with_scattering_by_density_of_states_microvolt_per_K": {"300 K": [748, 550, 351, 147], "600 K": [760, 561, 362, 152], "900 K": [762, 563, 364, 153]}, "seebeck_coefficient_by_axis_microvolt_per_K": {"best conducting": {"300 K": [753, 555, 355, 146], "600 K": [758, 560, 360, 150], "900 K": [759, 560, 361, 150]}, "second": {"300 K": [734, 536, 338, 139], "600 K": [760, 562, 362, 156], "900 K": [763, 565, 365, 156]}, "third": {"300 K": [741, 543, 344, 143], "600 K": [762, 563, 364, 156], "900 K": [764, 565, 366, 156]}}, "conductivity_over_relaxation_time_1e18_per_ohm_m_s": {"300 K": [0.0025, 0.025, 0.25, 2.2], "600 K": [0.0015, 0.015, 0.15, 1.3], "900 K": [0.0011, 0.011, 0.11, 0.92]}, "conductivity_over_relaxation_time_by_axis_1e18_per_ohm_m_s": {"best conducting": {"300 K": [0.007, 0.07, 0.69, 6.2], "600 K": [0.0043, 0.043, 0.42, 3.7], "900 K": [0.003, 0.03, 0.29, 2.6]}, "second": {"300 K": [0.00037, 0.0037, 0.036, 0.3], "600 K": [0.00021, 0.0021, 0.021, 0.18], "900 K": [0.00015, 0.0015, 0.015, 0.13]}, "third": {"300 K": [0.00015, 0.0015, 0.014, 0.12], "600 K": [8.8e-05, 0.00088, 0.0087, 0.076], "900 K": [6.3e-05, 0.00063, 0.0062, 0.054]}}, "fermi_level_below_the_valence_band_top_eV": {"300 K": [-0.18, -0.13, -0.07, 0.0], "600 K": [-0.4, -0.29, -0.17, -0.04], "900 K": [-0.63, -0.45, -0.27, -0.08]}, "conductivity_mass_in_electron_masses": {"300 K": [11, 11, 11, 13], "600 K": [18, 19, 19, 21], "900 K": [26, 26, 27, 31]}, "seebeck_mass_in_electron_masses": {"300 K": [7.4, 7.4, 7.3, 5.9], "600 K": [3.9, 3.9, 3.8, 3.0], "900 K": [2.6, 2.6, 2.6, 2.0]}, "highest_power_factor_over_relaxation_time_1e10_W_per_m_K2_s": {"300 K": 5.3, "600 K": 3.4, "900 K": 2.4}, "doping_at_that_power_factor_per_cm3": {"300 K": 6e+20, "600 K": 6e+20, "900 K": 6e+20}, "seebeck_coefficient_at_that_power_factor_microvolt_per_K": {"300 K": 200, "600 K": 206, "900 K": 206}, "gap_of_these_bands_eV": 3.48}, "structure": {"cell": {"a": 6.196, "b": 7.092, "c": 8.088, "alpha": 72.7, "beta": 69.34, "gamma": 66.55}, "sites": [["Li", "2i", 0.1975, 0.318, 0.0997], ["H", "2i", 0.0928, 0.0071, 0.3101], ["H", "2i", 0.1787, 0.0953, 0.4203], ["H", "2i", 0.2849, 0.6739, 0.8733], ["H", "2i", 0.3489, 0.6967, 0.0837], ["H", "2i", 0.3609, 0.9042, 0.9478], ["H", "2i", 0.4679, 0.2195, 0.3959], ["C", "2i", 0.3409, 0.3938, 0.6075], ["C", "2i", 0.3581, 0.5504, 0.6691], ["C", "2i", 0.4816, 0.3425, 0.4407], ["O", "2i", 0.1084, 0.5684, 0.2243], ["O", "2i", 0.1454, 0.1112, 0.6552], ["O", "2i", 0.2026, 0.0796, 0.2992], ["O", "2i", 0.1996, 0.1686, 0.9173], ["O", "2i", 0.2183, 0.5919, 0.8348], ["O", "2i", 0.4336, 0.751, 0.9633], ["S", "2i", 0.1301, 0.2664, 0.7476]], "relaxed_in": "r²SCAN+rVV10", "starting_structure": "a measured one from the Crystallography Open Database"}, "ground_state": {"method": "r²SCAN+rVV10", "program": "dft", "energy_above_hull_meV_per_atom": 104, "magnetic_order": "none"}, "notes_on_the_results": {"notes": ["The holes are so heavy that they may hop rather than move in bands, which the calculation assumes.", "The bands have a gap of 3.48 eV, against a gap of 3.48 eV without spin–orbit coupling.", "Within 0.3 eV of their top, the valence bands have maxima at the zone-boundary point k = (0.5, 0.5, 0) (one valley). Here k is in the reciprocal axes of the conventional cell. Valleys with a barrier of under 15 meV between them count as one.", "The values without an axis are for grains of all orientations side by side. In so low a symmetry the axes are the conductivity's principal ones, which are found anew at each doping and temperature. It can conduct under 5% as well along the second and along the third as it does at best, so the coefficient there is of little use.", "The remaining notes are on the crystal's structure and ground state.", "Its volume ends 6% smaller than in the measured structure from which it began. The calculation leaves out thermal and zero-point expansion."]}, "run_times": {"this_property": ["r²SCAN single point, 2 runs (34 atoms): 7 s (48 k-points) and 11 s (120 k-points) on 16 vCPUs (AMD EPYC).", "r²SCAN single point with band energies, 2 runs (34 atoms, 48 k-points): 12 s (bands at 67 k-points) and 17 s (bands at 155 k-points) on 16 vCPUs (AMD EPYC).", "r²SCAN+SOC single point with band energies, 2 runs (34 atoms, 48 k-points): 40 s (bands at 40 k-points) and 49 s (bands at 62 k-points) on 16 vCPUs (Intel Xeon).", "BoltzTraP2, band interpolation and Boltzmann transport (34 atoms, 4 bands, 62 irreducible k-points): 3 s on 4 vCPUs (Intel Xeon).", "BoltzTraP2, band interpolation and search for valleys (34 atoms, 4 bands, 62 irreducible k-points): 2 s on 4 vCPUs (Intel Xeon).", "Together these used 37 vCPU-minutes."]}}